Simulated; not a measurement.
{"formula": "Ti2V", "space_group": "P2_1/m", "property": "Bader charges", "method": {"name": "r²SCAN, with Bader's analysis of the density", "program": "our DFT code", "known_error": "In our tests on over 100 crystals, our DFT code's and VASP's mean charges of an element differed by 0.01 e in the median, and by about 0.3 e at most, in perchlorates, where our DFT code's match a calculation with all the electrons."}, "notes": ["Sites are numbered by element in the order of the structure's list, and are given only where an element's atoms differ by 0.05 e or more.", "A Bader charge is not an oxidation state: in a salt it's usually smaller, and in an alloy it also counts how the atoms share the space.", "Our own script averages the atoms' charges, and gives any maximum of the density on a bond between two like atoms of a non-metal or metalloid to those atoms.", "Electrons between the atoms, as in an electride, count as an atom's unless the density has a maximum there.", "The remaining notes are on the crystal's structure and ground state.", "A non-collinear magnetic order, of which none was calculated, may be lower.", "r²SCAN can give a metal moments that are too large, or that the real one lacks, and can choose the wrong order.", "r²SCAN's large moments on V made several metals' volumes over 5% too large in our tests."], "caution": "The crystal's structure or ground state is in some doubt; see the notes after the results.", "structure": {"cell": {"a": 2.89, "b": 4.396, "c": 7.741, "beta": 90.68}, "sites": [["Ti", "2e", 0.1671, 0.25, 0.1004], ["Ti", "2e", 0.7786, 0.25, 0.4323], ["V", "2e", 0.473, 0.25, 0.7633]], "relaxed_in": "r²SCAN", "starting_structure": "a calculated one from the Open Quantum Materials Database"}, "values": {"mean_charges_e": {"Ti": 0.46, "V": -0.91}, "charges_of_unlike_sites_e": {"Ti1": 0.51, "Ti2": 0.4}, "mean_basin_volumes_Å3": {"Ti": 14.5, "V": 20.1}}, "ground_state": {"method": "r²SCAN", "program": "our DFT code", "energy_above_hull_meV_per_atom": 55, "magnetic_order": "antiferromagnetic", "kind_of_order_is_decided_in_this_method": false}, "notes_on_the_results": {"notes": ["The remaining notes are on the crystal's structure and ground state.", "The crystal's relaxation began in space group P-3m1 with 3 atoms in the primitive cell, and didn't keep that symmetry.", "Started from a learned potential's guess instead, DFT relaxes the crystal into another form, with space group P-3m1 and 16.57 Å³ per atom, which is 19 meV per atom lower, and which the energy above the hull doesn't count.", "The magnetic order is undecided, since the lowest states are too close to rank with confidence."]}, "run_times": {"this_property": ["Our DFT code, r²SCAN single point with Bader charges (12 atoms, 480 k-points, spin-polarised): 96 s on 16 vCPUs (Intel Xeon)."]}}